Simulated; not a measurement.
{"formula": "Ca4In5Ga2", "space_group": "P2/m", "property": "optical response and colour of a metal", "method": {"name": "r²SCAN", "program": "dft", "known_error": "In our tests on 21 metals, its reflectance near 633 nm missed the measured one by 4 percentage points in the median, but by 19 to 28 in copper, TiN and AuAl₂, and in an earlier test by 38 in VN."}, "notes": ["The spectrum is that of independent particles, without local fields or spin–orbit coupling. The free electrons' damping isn't calculated, but taken as 0.1 eV. The transitions between bands are smeared by 0.1 eV, and their lifetimes, which would smooth peaks and dips, are left out.", "A reflectance is a flat surface's at normal incidence, and the colour is that of its mirror reflection in daylight. They and ε are means over polarisations. The film is free-standing and has that mean ε, and the sunlight is AM1.5G. The sphere is far smaller than the wavelength, and a value for a range is a mean over photon energy.", "The lowest plasmon is taken as the first energy at which ε₁ rises through zero with an ε₂ under 2, or under 5 if that zero is sharp. The strongest peak of energy loss can lie far higher. Over 8 eV ε₁ often grazes zero, so the plasmon can be many eV wide, and another zero could have counted. Its energy hasn't been tested against measurement."], "values": {"unscreened_plasma_energy_of_free_electrons_eV": 4.94, "least_unscreened_plasma_energy_over_polarisations_eV": 3.54, "polarisation_of_plasmon_and_onset": "in the direction in which the crystal conducts best", "lowest_plasmon_eV": 11.77, "interband_onset_eV": null, "reflectance_percent": {"450 nm": 61, "550 nm": 67, "633 nm": 70, "650 nm": 70}, "permittivity_at_633_nm": {"ε1": -12, "ε2": 16}, "interband_ε2": {"0.5 eV": 77, "0.75 eV": 53, "1 eV": 38, "1.25 eV": 28, "1.5 eV": 21, "2 eV": 15, "3 eV": 8.8, "5 eV": 4.0}, "plasmonic_quality_−ε1/ε2_at_633_nm": 0.74, "colour_CIELAB": {"L*": 85, "a*": 0, "b*": 5, "C*": 5}, "sunlight_absorbed_by_an_opaque_piece_percent": 28, "daylight_through_a_10_nm_film_percent": 28, "width_of_hyperbolic_range_eV": 0.0, "absorption_of_a_small_sphere_in_water_um2_per_um3": {"400 to 700 nm": 22, "700 to 1350 nm": 3.7}, "mean_interband_ε2_from_800_to_2500_nm": 41}, "structure": {"cell": {"a": 7.912, "b": 3.712, "c": 9.796, "beta": 94.91}, "sites": [["Ca", "2m", 0.2384, 0, 0.5608], ["Ca", "2m", 0.3268, 0, 0.1278], ["In", "1b", 0, 0.5, 0], ["In", "2n", 0.0599, 0.5, 0.303], ["In", "2n", 0.3261, 0.5, 0.8433], ["Ga", "2n", 0.4418, 0.5, 0.3728]], "relaxed_in": "r²SCAN", "starting_structure": "a calculated one from the Alexandria database"}, "ground_state": {"method": "r²SCAN", "program": "dft", "energy_above_hull_meV_per_atom": 128, "magnetic_order": "none"}, "notes_on_the_results": {"notes": ["The free electrons' plasma energy is 4.94 eV (6.6 along b, 4.1 perpendicular to the bc plane and 3.5 along c). The plasmon is given for light polarised in the direction in which the crystal conducts best. With the transitions between bands, the lowest plasmon lies at 11.77 eV, where that polarisation's ε₁ rises through zero and ε₂, with the free electrons' part, is 0.28.", "For light polarised in the direction in which the crystal conducts best, the ε₂ of the transitions between bands is already over 1 at 0.3 eV, the lowest energy that is looked at, so no onset is given. A clear window, in which it stays under 1 just above the plasmon, is looked for only where the plasmon lies under 5 eV.", "At 633 nm, by axis, ε is −15 + 23i at 34° from a, −13 + 7.8i along b and −8.7 + 18i at 39° from c. Depending on the polarisation, the reflectance runs from 63 to 76%, a contrast of 13 points.", "The absorption of a small sphere of it in water has no strong, clear peak between 0.5 and 5 eV, but rises to 130 μm² per μm³ by 5 eV. The sphere's plasmon needs ε₁ near −3.5 and a small ε₂."]}, "run_times": {"this_property": ["r²SCAN single point with independent-particle optics (11 atoms, 216 k-points, 168 bands, k·p interpolation between the k-points): 52 s on 16 vCPUs (AMD EPYC)."]}}